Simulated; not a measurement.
{"formula": "CsNaTeCl6", "space_group": "P312", "property": "refractive index and optical absorption", "method": {"name": "r²SCAN with spin–orbit coupling, by independent particles, with the shift that would give HSE06's gap without the coupling, and without excitons, local fields or phonons", "program": "dft", "known_error": "In our tests it missed 15 measured gaps of compounds of Tl, Pb or Bi by 0.4 eV on average, mostly too low, and eight refractive indices were 4% too high."}, "notes": ["Each transition is smeared by 0.1 eV, which limits how well an onset is placed.", "The onsets share the error of HSE06's gap. In our tests on 150 semiconductors to which it gave 1 to 4 eV, HSE06 missed the measured gap by 0.3 eV on average, and was up to about 1 eV too narrow in ionic ones.", "The remaining notes are on the crystal's structure and ground state.", "The gap of a halide in r²SCAN+rVV10 is typically 25 to 35% too narrow, by our tests.", "With spin–orbit coupling a gap in r²SCAN+rVV10 is usually too narrow, so it needn't be nearer the real one than the gap without."], "structure": {"cell": {"a": 6.929, "c": 7.557}, "sites": [["Cs", "1a", 0, 0, 0], ["Na", "1d", "1/3", "2/3", 0.5], ["Te", "1f", "2/3", "1/3", 0.5], ["Cl", "6l", 0.379, 0.0225, 0.697]], "relaxed_in": "r²SCAN+rVV10", "starting_structure": "a calculated one from the Alexandria database"}, "values": {"refractive_index_at_long_wavelengths": 1.84, "electronic_permittivity": 3.39, "refractive_index_at_589_nm": 1.93, "birefringence_at_long_wavelengths": 0.004, "birefringence_at_589_nm": 0.002, "abbe_number": 11, "onset_of_direct_absorption_at_1_per_μm_eV": 3.63, "onset_above_band_gap_eV": 0.07, "onset_of_direct_absorption_at_10_per_μm_eV": 3.63, "direct_absorption_at_589_nm_per_μm": 0, "efficiency_of_an_ideal_solar_cell_0.5_μm_thick_by_direct_absorption_percent": 0.8}, "ground_state": {"method": "r²SCAN+rVV10", "program": "dft", "energy_above_hull_meV_per_atom": 59, "magnetic_order": "none"}, "notes_on_the_results": {"notes": ["Every transition is moved up by 0.53 eV, which without the coupling would make the least direct gap 3.99 eV, as in HSE06. The coupling narrows r²SCAN's least direct gap by 0.36 eV, to 3.10 eV, which the shift makes 3.63 eV. It narrows r²SCAN's band gap by 0.36 eV, and the same change turns the 3.92 eV in HSE06 into 3.56 eV.", "Up to 11 eV, the mean ε₂, smoothed by 0.1 eV, has 6 peaks, of which the lowest in energy and the most prominent are 4.1 at 3.7 eV, 6.3 at 4.4 eV, 5.2 at 5.7 eV and 7.1 at 6.4 eV.", "Without the coupling, by the same functional and shift, absorption would reach 1 per μm at 3.99 eV, which is 0.07 eV above its band gap of 3.92 eV; the index at 589 nm would be 1.92; the Abbe number would be 12.5; a film's efficiency would be 0.0%."]}, "run_times": {"this_property": ["r²SCAN single point, 2 runs (9 atoms): 7 s (48 k-points) and 11 s (150 k-points) on 4 vCPUs (AMD EPYC).", "r²SCAN single point with band energies, 2 runs (9 atoms, 48 k-points): 10 s (bands at 23 k-points) and 13 s (bands at 34 k-points) on 4 vCPUs (AMD EPYC).", "HSE06 single point with band energies (9 atoms, 3×3×3 k-mesh, bands at 5 k-points): 29 s on 16 vCPUs (Intel Xeon).", "r²SCAN+SOC single point with band energies (9 atoms, 48 k-points, with a search for the band edges over many further k-points): 14 s on 16 vCPUs (Intel Xeon).", "r²SCAN+SOC single point with independent-particle optics (9 atoms, 4×4×4 k-mesh, 16×16×16 k-mesh for the optics, 184 bands): 4.9 min on 16 vCPUs (AMD EPYC).", "r²SCAN single point with independent-particle optics (9 atoms, 4×4×4 k-mesh, 16×16×16 k-mesh for the optics, 92 bands): 39 s on 16 vCPUs (AMD EPYC).", "r²SCAN single point with independent-particle optics (9 atoms, 4×4×4 k-mesh, 92 bands, k·p interpolation between the k-points): 20 s on 4 vCPUs (AMD EPYC).", "Together these used 1.7 vCPU-hours."]}}